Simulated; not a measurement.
{"formula": "C3H12NNaO8P2", "space_group": "P-1", "property": "refractive index and optical absorption", "method": {"name": "r²SCAN+rVV10 by independent particles, moved to HSE06's gap, without excitons, local fields, phonons or spin–orbit coupling", "program": "dft", "known_error": "In our tests on 54 crystals with direct gaps over 1.2 eV, it missed the refractive index measured below the gap by 3% on average, while Abbe numbers were about a quarter too high, and absorption near the edge was often only half the measured."}, "notes": ["Local fields would lower the index and the absorption most for light polarised perpendicular to its chains.", "The onsets share the error of HSE06's gap. In our tests on 19 crystals other than halides to which it gave over 6 eV, HSE06 missed the measured gap, mostly an edge of absorption, by 0.65 eV on average, and was usually too narrow.", "The remaining notes are on the crystal's structure and ground state.", "The gap in r²SCAN+rVV10 is typically 20 to 30% too narrow, by our tests."], "structure": {"cell": {"a": 5.827, "b": 9.062, "c": 9.229, "alpha": 85.86, "beta": 77.03, "gamma": 87.71}, "sites": [["Na", "2i", 0.2012, 0.3996, 0.3808], ["C", "2i", 0.1155, 0.0143, 0.8091], ["C", "2i", 0.1696, 0.9446, 0.6597], ["C", "2i", 0.3363, 0.8088, 0.6459], ["P", "2i", 0.2363, 0.6614, 0.7929], ["P", "2i", 0.3518, 0.744, 0.457], ["O", "2i", 0.0177, 0.3701, 0.1955], ["O", "2i", 0.1587, 0.6387, 0.4594], ["O", "2i", 0.261, 0.7279, 0.942], ["O", "2i", 0.3567, 0.8772, 0.3472], ["O", "2i", 0.3603, 0.2997, 0.9727], ["O", "2i", 0.3962, 0.3389, 0.5783], ["O", "2i", 0.4133, 0.5331, 0.7595], ["O", "2i", 0.4305, 0.1597, 0.3411], ["N", "2i", 0.0133, 0.1656, 0.7876], ["H", "2i", -0.0154, 0.9519, 0.8908], ["H", "2i", 0.0045, 0.9144, 0.6333], ["H", "2i", 0.0432, 0.785, 0.113], ["H", "2i", 0.1352, 0.2316, 0.7167], ["H", "2i", 0.1321, 0.8414, 0.2604], ["H", "2i", 0.2483, 0.0284, 0.5735], ["H", "2i", 0.2291, 0.3285, 0.0559], ["H", "2i", 0.2725, 0.0255, 0.8525], ["H", "2i", 0.3809, 0.3856, 0.9002], ["H", "2i", 0.4251, 0.7161, 0.9705], ["H", "2i", 0.3958, 0.4235, 0.6462], ["H", "2i", 0.4124, 0.0509, 0.3424]], "relaxed_in": "r²SCAN+rVV10", "starting_structure": "a measured one from the Crystallography Open Database"}, "values": {"refractive_index_at_long_wavelengths": 1.57, "electronic_permittivity": 2.47, "refractive_index_at_589_nm": 1.58, "refractive_index_at_589_nm_by_polarisation": {"at 36° from c": 1.58, "at 45° from b": 1.58, "at 32° from a": 1.59}, "birefringence_at_long_wavelengths": 0.014, "birefringence_at_589_nm": 0.013, "abbe_number": 73, "onset_of_direct_absorption_at_1_per_μm_eV": 6.84, "onset_above_band_gap_eV": 0.16, "onset_of_direct_absorption_at_10_per_μm_eV": 8.36, "direct_absorption_at_589_nm_per_μm": 0, "efficiency_of_an_ideal_solar_cell_0.5_μm_thick_by_direct_absorption_percent": 0.0}, "ground_state": {"method": "r²SCAN+rVV10", "program": "dft", "energy_above_hull_meV_per_atom": 109, "magnetic_order": "none"}, "notes_on_the_results": {"notes": ["Every transition is moved up by 1.19 eV, which makes the least direct gap 6.77 eV, as in HSE06. The band gap in HSE06 is 6.67 eV, and without phonons nothing is absorbed between the two.", "The transition across r²SCAN+rVV10's least direct gap, at Γ, is weak: its Kane energy 2|p|²/m is 0.33 eV, as a mean over polarisations. The first transition at that point whose mean Kane energy is 1 eV or more lies 1.55 eV higher.", "Some polarisation reaches 1 per μm at 6.77 eV, and at 7.97 eV all of them do, a spread of 1.20 eV. The first polarisation lies nearly perpendicular to the ab plane and the last at 37° from a, 83° apart.", "Up to 14 eV, the mean ε₂, smoothed, has a peak of 2.9 at 12.8 eV."]}, "run_times": {"this_property": ["HSE06 single point with band energies (54 atoms, 12 k-points, bands at 4 k-points): 37 s on 16 vCPUs (AMD EPYC).", "r²SCAN+rVV10 single point with independent-particle optics, 2 runs (54 atoms, 40 k-points): 30 s (1 k-point for the optics, 90 empty bands) and 5.9 min (129 empty bands) on 16 vCPUs (AMD EPYC).", "Together these used 1.9 vCPU-hours."]}}